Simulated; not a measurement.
{"formula": "Ca3TaNb2N6", "space_group": "C2/m", "property": "optical response and colour of a metal", "method": {"name": "r²SCAN", "program": "dft", "known_error": "In our tests on 21 metals, its reflectance near 633 nm missed the measured one by 4 percentage points in the median, but by 19 to 28 in copper, TiN and AuAl₂, and in an earlier test by 38 in VN."}, "notes": ["The spectrum is that of independent particles, without local fields or spin–orbit coupling. The free electrons' damping isn't calculated, but taken as 0.1 eV. The transitions between bands are smeared by 0.1 eV, and their lifetimes, which would smooth peaks and dips, are left out.", "A reflectance is a flat surface's at normal incidence, and the colour is that of its mirror reflection in daylight. They and ε are means over polarisations. The film is free-standing and has that mean ε, and the sunlight is AM1.5G. The sphere is far smaller than the wavelength, and a value for a range is a mean over photon energy. The dip is the lowest clear local minimum from 390 to 750 nm, and its place is only rough.", "The lowest plasmon is taken as the first energy at which ε₁ rises through zero with an ε₂ under 2, or under 5 if that zero is sharp. The strongest peak of energy loss can lie far higher. Over 8 eV ε₁ often grazes zero, so the plasmon can be many eV wide, and another zero could have counted. Its energy hasn't been tested against measurement."], "values": {"unscreened_plasma_energy_of_free_electrons_eV": 4.71, "least_unscreened_plasma_energy_over_polarisations_eV": 3.48, "polarisation_of_plasmon_and_onset": "in the direction in which the crystal conducts best", "lowest_plasmon_eV": 14.01, "interband_onset_eV": null, "reflectance_percent": {"450 nm": 33, "550 nm": 29, "633 nm": 17, "650 nm": 18}, "permittivity_at_633_nm": {"ε1": 4.3, "ε2": 1.9}, "dip_in_reflectance": {"wavelength_nm": 640, "reflectance_percent": 17}, "interband_ε2": {"0.5 eV": 4.3, "0.75 eV": 2.5, "1 eV": 2.8, "1.25 eV": 2.5, "1.5 eV": 2.2, "2 eV": 1.7, "3 eV": 7.3, "5 eV": 3.9}, "colour_CIELAB": {"L*": 59, "a*": -11, "b*": -9, "C*": 14}, "sunlight_absorbed_by_an_opaque_piece_percent": 55, "daylight_through_a_10_nm_film_percent": 58, "width_of_hyperbolic_range_eV": 0.23, "absorption_of_a_small_sphere_in_water_um2_per_um3": {"400 to 700 nm": 15, "700 to 1350 nm": 19}, "mean_interband_ε2_from_800_to_2500_nm": 2.7}, "structure": {"cell": {"a": 5.494, "b": 9.513, "c": 5.841, "beta": 108.28}, "sites": [["Ca", "2a", 0, 0, 0], ["Ca", "4g", 0, 0.3323, 0], ["Ta", "2d", 0, 0.5, 0.5], ["Nb", "4h", 0, 0.1664, 0.5], ["N", "4i", 0.243, 0, 0.7141], ["N", "8j", 0.2354, 0.3358, 0.7137]], "relaxed_in": "r²SCAN", "starting_structure": "a calculated one from the Alexandria database"}, "ground_state": {"method": "r²SCAN", "program": "dft", "energy_above_hull_meV_per_atom": 28, "magnetic_order": "none"}, "notes_on_the_results": {"notes": ["The free electrons' plasma energy is 4.71 eV (5.2 along b, 5.2 along a and 3.5 perpendicular to the ab plane). The plasmon is given for light polarised in the direction in which the crystal conducts best. That polarisation's ε₁ first rises through zero at 1.80 eV, but with an ε₂ of 3.1 that is too damped to count as a plasmon. With such a loss a zero counts only if its width is under a fifth of its energy, and this one's width is 0.48 eV. The lowest zero that is sharp, or has little loss, is the plasmon at 14.01 eV.", "Up to 8 eV, the mean ε₂ of the transitions between bands has a local peak of 8.3 at 2.7 eV. For light polarised in the direction in which the crystal conducts best, the ε₂ of the transitions between bands is already over 1 at 0.3 eV, the lowest energy that is looked at, so no onset is given. A clear window, in which it stays under 1 just above the plasmon, is looked for only where the plasmon lies under 5 eV.", "At 633 nm, depending on the polarisation, the reflectance runs from 14 to 24%, a contrast of 10 points.", "Between 0.5 and 5 eV, a small sphere of it in water absorbs with its most prominent peak at 1.06 eV, where its cross-section for each volume is 33 μm² per μm³ and ε is −3.4 + 1.2i for the polarisation that absorbs most. The sphere's plasmon needs ε₁ near −3.5 and a small ε₂.", "From 1.28 eV to 1.51 eV the crystal is hyperbolic: ε₁ is negative for one polarisation and positive for another, and in both larger in size than ε₂. The loss matters least at 1.31 eV, where ε is −8.3 + 4.6i along a and 1.3 + 0.71i perpendicular to the ab plane. Its lower end is set by the positive ε₁, and just beyond it ε is 0.69 + 0.76i perpendicular to the ab plane. Its upper end is set by the negative ε₁, and just beyond it ε is −3.8 + 3.9i along a."]}, "run_times": {"this_property": ["r²SCAN single point with independent-particle optics (12 atoms, 448 k-points, 128 bands, k·p interpolation between the k-points): 45 s on 16 vCPUs (AMD EPYC)."]}}